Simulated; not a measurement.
{"material": "LaRh₃ on AlN(10-10)", "family": "contacts to nitride semiconductors", "design": {"semiconductor": "AlN", "face": "(10-10)", "contact": "LaRh3"}, "name": "LaRh₃ on AlN(10-10)", "semiconductor": "AlN", "semiconductor_face": "(10-10)", "contact": "LaRh3", "contact_structure": "relaxed from COD 1539391", "contact_space_group": "R-3m", "spin": "none, so any magnetic order is left out", "terminating_element": null, "segregated_element": null, "method": "Periodic cells of alternating semiconductor and contact, each with two interfaces and its own orientation of the contact, which takes the strain. The learned potential PET-MAD chose each cell's endings and arrangement. Our DFT code then relaxed all but the semiconductor's middle in r²SCAN (PAW, 480 eV). A barrier joins r²SCAN's Fermi level to the bulk's HSE06 band edges through the electrostatic potential in that middle, with spin–orbit coupling in the valence edge. It and the interface energy are means of the cell's two interfaces. The interface energy is against the bulk semiconductor and the strained contact, whose strain energy is the learned potential's, at the chemical potentials given, which are in the middle of any range that is left free, and against the pure element for any added atoms. That with no reservoir has each cell at the potentials that favour it least, of those that the two crystals allow. A relaxation has settled once its forces are under 0.12 eV/Å and the next step promises under 0.03 eV, or once they are under 0.35 eV/Å and two steps have gained under 0.03 eV.", "check_against_measurements": {"summary": "This method failed its comparison with measurements on such contacts. Against published electron barriers of 13 contacts on GaN and AlN, it was 1.16 eV off (root mean square), though studies of n-type and p-type layers differ by more than that among themselves. Within one study, the difference between two contacts was 1.00 eV off, which is worse than the 0.42 eV of predicting none. AlGaN₂, BN, most compounds and interface energies are unchecked. That comparison came before the search was made to favour stoichiometric faces, and a rerun of most of its cases was still worse than predicting none. The calculated gaps of GaN and AlN are 3.15 and 5.61 eV, against a measured 3.43 (Liu et al., MRS Proceedings) and 6.02 (Physical Review B 82, 075208, 2010). So these values are this method's, and aren't known to be a real contact's.", "properties": {}}, "notes": ["every interface is clean and at 0 K; the search lets the outer 3 to 4 Å of each crystal mix, which for a reactive metal can take up most or all of the contact, as that may be only 11 Å thick", "the search is short and can miss the lowest arrangement, and the barriers have no image lowering or band bending", "the k-mesh is shifted to leave out the zone's centre, so states at a band's very edge aren't sampled; a negative barrier means that the Fermi level lies in the band, and its size is rough", "VASP supplied the band edges' small steps from the k-mesh to the true extrema, and the spin–orbit shift", "in choosing the cells, any more or less N than a stoichiometric face has was priced at whichever end of the semiconductor's range of chemical potentials favours it least"], "electron_barrier_eV": 3.01, "hole_barrier_eV": 2.59, "hse06_band_gap_eV": 5.61, "interface_energy_J_per_m2": 1.52, "interface_energy_with_no_reservoir_J_per_m2": 2.13, "values_are": "means over the cells", "cells_without_a_result": 0, "barrier_standard_error_eV": 0.19, "barrier_standard_error_is": "from the 0.27 eV by which such a contact's cells usually scatter", "chemical_potentials_against_the_elements_eV": {"Al": -1.63, "N": -1.63, "La": -1.1, "Rh": -0.37}, "cells": [{"contact_face": "(0001)", "contact_strains_percent": [1.2, -6.5], "area_angstrom2": 46.3, "formula": "Al54La16N54Rh37", "electron_barrier_eV": 3.14, "hole_barrier_eV": 2.47, "interface_energy_J_per_m2": 1.37, "rough_electron_barriers_at_the_semiconductors_upper_and_lower_faces_from_the_field_in_its_middle_eV": [3.28, 2.99], "k_mesh": [6, 4, 1], "largest_force_eV_per_angstrom": 0.08, "relaxation_settled": true, "thickest_mixed_layer_angstrom": 0.0, "contact_atoms": 53, "contact_atoms_over_3.6_angstrom_from_the_semiconductors": 42, "structure_from_the_learned_potential": {"lattice_angstrom": [[0.0, 4.974, 0.0], [-9.318, 0.0, 0.0], [3.649, 0.125, 45.599]], "species": ["Rh", "Rh", "Rh", "Rh", "Rh", "Rh", "La", "Rh", "Rh", "La", "La", "Al", "Al", "N", "N", "N", "Al", "N", "Al", "N", "N", "Al", "Al", "Al", "N", "Al", "Al", "N", "N", "N", "N", "Al", "Al", "N", "Al", "Al", "N", "Al", "N", "Al", "N", "Al", "N", "Al", "N", "Al", "N", "Al", "N", "Al", "N", "Al", "N", "Al", "N", "Al", "N", "Al", "N", "Al", "N", "Al", "N", "Al", "N", "Al", "N", "Al", "N", "Al", "N", "Al", "N", "Al", "N", "Al", "N", "Al", "N", "Al", "N", "Al", "N", "Al", "N", "Al", "N", "Al", "N", "Al", "N", "Al", "N", "Al", "N", "Al", "Al", "N", "Al", "N", "N", "N", "Al", "N", "N", "Al", "Al", "Al", "N", "Al", "Al", "N", "N", "N", "Al", "N", "Al", "N", "Al", "La", "Rh", "Rh", "Rh", "La", "La", "Rh", "Rh", "Rh", "Rh", "Rh", "Rh", "La", "La", "Rh", "Rh", "La", "La", "Rh", "Rh", "Rh", "Rh", "Rh", "Rh", "Rh", "Rh", "La", "La", "Rh", "Rh", "Rh", "Rh", "Rh", "Rh", "Rh", "Rh", "La", "La", "Rh", "Rh", "La", "La"], "cartesian_positions_angstrom": [[-7.042, 1.514, -16.139], [-2.514, 1.48, -16.09], [-7.058, 3.984, -16.087], [-2.496, 3.999, -16.061], [-0.126, 0.268, -15.969], [-4.79, 2.747, -15.828], [-4.731, 0.243, -14.255], [-8.044, 0.259, -13.724], [-1.543, 0.273, -13.692], [-1.78, 2.736, -13.278], [-7.587, 2.727, -13.261], [-9.316, 4.981, -11.333], [-2.988, 4.954, -11.216], [-0.003, 3.066, -11.226], [-6.27, 3.089, -11.209], [-3.056, 3.085, -11.204], [-6.333, 4.949, -11.169], [-4.661, 0.593, -10.5], [-4.659, 2.512, -10.422], [-1.507, 0.616, -10.287], [-7.814, 0.62, -10.273], [-1.519, 2.503, -10.241], [-7.808, 2.506, -10.236], [-4.657, 4.977, -8.581], [-4.661, 3.075, -8.582], [-1.537, 4.985, -8.495], [-7.785, 4.986, -8.484], [-1.544, 3.093, -8.478], [-7.776, 3.094, -8.475], [-3.122, 0.599, -7.656], [-6.196, 0.599, -7.654], [-3.122, 2.503, -7.634], [-6.197, 2.503, -7.632], [-0.004, 0.607, -7.59], [-0.003, 2.499, -7.578], [-6.206, 0.015, -5.837], [-6.207, 3.087, -5.84], [-3.111, 0.015, -5.838], [-3.111, 3.087, -5.842], [-0.001, 0.011, -5.805], [-0.0, 3.092, -5.808], [-7.765, 2.501, -4.931], [-7.765, 0.602, -4.931], [-4.659, 2.501, -4.931], [-4.659, 0.602, -4.931], [-1.553, 2.501, -4.931], [-1.553, 0.602, -4.931], [-4.659, 0.014, -3.138], [-4.659, 3.089, -3.138], [-1.553, 0.014, -3.138], [-1.553, 3.089, -3.138], [-7.765, 0.014, -3.138], [-7.765, 3.089, -3.138], [-6.212, 2.501, -2.242], [-6.212, 0.602, -2.242], [-3.106, 2.501, -2.242], [-3.106, 0.602, -2.242], [0.0, 2.501, -2.242], [0.0, 0.602, -2.242], [-3.106, 0.014, -0.448], [-3.106, 3.089, -0.448], [0.0, 0.014, -0.448], [0.0, 3.089, -0.448], [-6.212, 0.014, -0.448], [-6.212, 3.089, -0.448], [-4.659, 2.501, 0.448], [-4.659, 0.602, 0.448], [-1.553, 2.501, 0.448], [-1.553, 0.602, 0.448], [-7.765, 2.501, 0.448], [-7.765, 0.602, 0.448], [-1.553, 0.014, 2.242], [-1.553, 3.089, 2.242], [-7.765, 0.014, 2.242], [-7.765, 3.089, 2.242], [-4.659, 0.014, 2.242], [-4.659, 3.089, 2.242], [-3.106, 2.501, 3.138], [-3.106, 0.602, 3.138], [0.0, 2.501, 3.138], [0.0, 0.602, 3.138], [-6.212, 2.501, 3.138], [-6.212, 0.602, 3.138], [0.0, 0.014, 4.931], [0.0, 3.089, 4.931], [-6.212, 0.014, 4.931], [-6.212, 3.089, 4.931], [-3.106, 0.014, 4.931], [-3.106, 3.089, 4.931], [-1.554, 2.502, 5.841], [-1.557, 0.6, 5.841], [-7.769, 2.502, 5.825], [-7.769, 0.604, 5.826], [-4.652, 2.5, 5.815], [-4.652, 0.605, 5.818], [-4.638, 4.991, 7.6], [-7.774, 4.995, 7.614], [-4.635, 3.094, 7.605], [-1.561, 4.989, 7.637], [-7.779, 3.093, 7.629], [-1.559, 3.085, 7.66], [-6.194, 0.618, 8.45], [-6.193, 2.504, 8.458], [-0.013, 0.598, 8.527], [-3.109, 0.596, 8.558], [-0.001, 2.494, 8.539], [-3.12, 2.495, 8.547], [-6.159, 5.016, 10.225], [-6.166, 3.137, 10.228], [-0.008, 5.002, 10.334], [-3.133, 4.99, 10.374], [-3.143, 3.097, 10.39], [0.001, 3.102, 10.412], [-7.73, 0.663, 11.028], [-7.658, 2.518, 11.113], [-1.552, 0.598, 11.216], [-1.597, 2.452, 11.211], [-4.695, 0.617, 11.234], [-4.73, 2.5, 11.299], [-7.322, 0.316, 13.282], [-1.23, 0.588, 13.339], [-3.052, 2.867, 13.548], [-6.132, 2.825, 13.647], [-4.085, 0.323, 13.671], [-0.118, 2.947, 14.246], [-2.204, 1.589, 15.787], [-9.218, 0.343, 15.932], [-4.556, 2.836, 15.864], [-6.921, 1.613, 16.02], [-6.881, 4.123, 16.132], [-2.269, 4.064, 16.151], [-4.5, 0.404, 17.465], [-9.206, 2.816, 17.676], [-6.012, 2.846, 18.258], [-1.388, 0.392, 18.256], [-7.524, 0.358, 19.117], [-2.924, 2.871, 19.079], [-5.187, 4.101, 20.537], [-0.542, 1.633, 20.578], [-5.208, 1.61, 20.565], [-0.542, 4.117, 20.546], [-7.518, 2.863, 20.654], [-2.864, 0.383, 20.642], [-4.496, 0.367, 22.779], [-9.111, 2.884, 22.771], [-2.855, 2.862, 22.764], [-7.514, 0.385, 22.803], [-5.892, 2.873, 22.796], [-1.238, 0.377, 22.782], [-2.847, 0.38, 24.884], [-7.505, 2.869, 24.949], [-5.173, 1.623, 25.02], [-0.51, 4.114, 24.991], [-5.167, 4.102, 25.027], [-0.508, 1.627, 24.986], [-2.854, 2.865, 26.448], [-7.428, 0.386, 26.501], [-4.308, 0.379, 27.296], [-9.003, 2.874, 27.312], [-5.841, 2.875, 28.222], [-1.166, 0.377, 27.864]]}, "structure_relaxed_in_r2scan": {"lattice_angstrom": [[0.0, 4.974, 0.0], [-9.318, 0.0, 0.0], [3.505, 0.094, 45.773]], "species": ["Rh", "Rh", "Rh", "Rh", "Rh", "Rh", "La", "Rh", "Rh", "La", "La", "Al", "Al", "N", "N", "N", "Al", "N", "Al", "N", "N", "Al", "Al", "Al", "N", "Al", "Al", "N", "N", "N", "N", "Al", "Al", "N", "Al", "Al", "N", "Al", "N", "Al", "N", "Al", "N", "Al", "N", "Al", "N", "Al", "N", "Al", "N", "Al", "N", "Al", "N", "Al", "N", "Al", "N", "Al", "N", "Al", "N", "Al", "N", "Al", "N", "Al", "N", "Al", "N", "Al", "N", "Al", "N", "Al", "N", "Al", "N", "Al", "N", "Al", "N", "Al", "N", "Al", "N", "Al", "N", "Al", "N", "Al", "N", "Al", "N", "Al", "Al", "N", "Al", "N", "N", "N", "Al", "N", "N", "Al", "Al", "Al", "N", "Al", "Al", "N", "N", "N", "Al", "N", "Al", "N", "Al", "La", "Rh", "Rh", "Rh", "La", "La", "Rh", "Rh", "Rh", "Rh", "Rh", "Rh", "La", "La", "Rh", "Rh", "La", "La", "Rh", "Rh", "Rh", "Rh", "Rh", "Rh", "Rh", "Rh", "La", "La", "Rh", "Rh", "Rh", "Rh", "Rh", "Rh", "Rh", "Rh", "La", "La", "Rh", "Rh", "La", "La"], "cartesian_positions_angstrom": [[-6.905, 1.555, -16.181], [-2.325, 1.506, -16.13], [-6.899, 4.008, -16.111], [-2.322, 4.022, -16.117], [0.055, 0.285, -15.967], [-4.614, 2.765, -15.87], [-4.642, 0.298, -14.316], [-7.842, 0.295, -13.759], [-1.332, 0.305, -13.739], [-1.869, 2.782, -13.33], [-7.573, 2.769, -13.256], [-9.305, 4.983, -11.312], [-2.998, 4.959, -11.17], [0.006, 3.08, -11.22], [-6.264, 3.097, -11.19], [-3.059, 3.097, -11.2], [-6.326, 4.968, -11.218], [-4.657, 0.601, -10.467], [-4.665, 2.52, -10.42], [-1.504, 0.62, -10.276], [-7.805, 0.621, -10.27], [-1.507, 2.509, -10.264], [-7.799, 2.507, -10.242], [-4.664, 4.98, -8.585], [-4.66, 3.079, -8.573], [-1.536, 4.986, -8.494], [-7.78, 4.987, -8.494], [-1.543, 3.094, -8.484], [-7.774, 3.097, -8.471], [-3.122, 0.599, -7.653], [-6.197, 0.6, -7.648], [-3.12, 2.503, -7.64], [-6.196, 2.503, -7.634], [-0.0, 0.607, -7.591], [-0.002, 2.5, -7.586], [-6.207, 0.015, -5.839], [-6.208, 3.088, -5.836], [-3.112, 0.015, -5.841], [-3.11, 3.086, -5.84], [-0.001, 0.012, -5.81], [-0.001, 3.093, -5.808], [-7.765, 2.501, -4.931], [-7.765, 0.602, -4.931], [-4.659, 2.501, -4.931], [-4.659, 0.602, -4.931], [-1.553, 2.501, -4.931], [-1.553, 0.602, -4.931], [-4.659, 0.014, -3.138], [-4.659, 3.089, -3.138], [-1.553, 0.014, -3.138], [-1.553, 3.089, -3.138], [-7.765, 0.014, -3.138], [-7.765, 3.089, -3.138], [-6.212, 2.501, -2.242], [-6.212, 0.602, -2.242], [-3.106, 2.501, -2.242], [-3.106, 0.602, -2.242], [0.0, 2.501, -2.242], [0.0, 0.602, -2.242], [-3.106, 0.014, -0.448], [-3.106, 3.089, -0.448], [0.0, 0.014, -0.448], [0.0, 3.089, -0.448], [-6.212, 0.014, -0.448], [-6.212, 3.089, -0.448], [-4.659, 2.501, 0.448], [-4.659, 0.602, 0.448], [-1.553, 2.501, 0.448], [-1.553, 0.602, 0.448], [-7.765, 2.501, 0.448], [-7.765, 0.602, 0.448], [-1.553, 0.014, 2.242], [-1.553, 3.089, 2.242], [-7.765, 0.014, 2.242], [-7.765, 3.089, 2.242], [-4.659, 0.014, 2.242], [-4.659, 3.089, 2.242], [-3.106, 2.501, 3.138], [-3.106, 0.602, 3.138], [0.0, 2.501, 3.138], [0.0, 0.602, 3.138], [-6.212, 2.501, 3.138], [-6.212, 0.602, 3.138], [0.0, 0.014, 4.931], [0.0, 3.089, 4.931], [-6.212, 0.014, 4.931], [-6.212, 3.089, 4.931], [-3.106, 0.014, 4.931], [-3.106, 3.089, 4.931], [-1.552, 2.502, 5.843], [-1.554, 0.6, 5.835], [-7.769, 2.502, 5.831], [-7.767, 0.603, 5.826], [-4.653, 2.5, 5.818], [-4.654, 0.605, 5.815], [-4.641, 4.99, 7.605], [-7.768, 4.994, 7.623], [-4.637, 3.094, 7.601], [-1.555, 4.99, 7.635], [-7.777, 3.092, 7.631], [-1.548, 3.088, 7.653], [-6.194, 0.614, 8.467], [-6.193, 2.502, 8.47], [-0.007, 0.602, 8.527], [-3.104, 0.602, 8.535], [0.004, 2.499, 8.559], [-3.114, 2.498, 8.536], [-6.163, 5.014, 10.261], [-6.168, 3.132, 10.225], [-0.004, 5.004, 10.336], [-3.133, 4.996, 10.35], [-3.137, 3.105, 10.345], [0.006, 3.106, 10.416], [-7.735, 0.655, 11.063], [-7.648, 2.52, 11.162], [-1.559, 0.624, 11.18], [-1.608, 2.478, 11.219], [-4.672, 0.624, 11.216], [-4.717, 2.51, 11.274], [-7.557, 0.283, 13.338], [-1.372, 0.612, 13.279], [-3.203, 2.895, 13.691], [-6.181, 2.823, 13.695], [-4.206, 0.346, 13.644], [-0.216, 2.902, 14.359], [-2.309, 1.546, 15.885], [-9.328, 0.325, 15.978], [-4.669, 2.838, 15.906], [-6.998, 1.613, 16.047], [-6.964, 4.128, 16.213], [-2.351, 4.033, 16.187], [-4.571, 0.375, 17.499], [-9.234, 2.816, 17.716], [-6.075, 2.819, 18.326], [-1.473, 0.398, 18.322], [-7.604, 0.354, 19.169], [-2.984, 2.856, 19.093], [-5.234, 4.088, 20.576], [-0.593, 1.624, 20.645], [-5.245, 1.589, 20.628], [-0.586, 4.099, 20.593], [-7.55, 2.85, 20.813], [-2.898, 0.365, 20.786], [-4.576, 0.342, 22.851], [-9.195, 2.878, 22.851], [-2.875, 2.845, 22.846], [-7.534, 0.374, 22.89], [-5.843, 2.861, 22.883], [-1.218, 0.353, 22.883], [-2.856, 0.366, 24.932], [-7.508, 2.855, 24.951], [-5.171, 1.616, 25.121], [-0.503, 4.108, 25.12], [-5.176, 4.088, 25.142], [-0.505, 1.611, 25.091], [-2.819, 2.851, 26.572], [-7.416, 0.374, 26.653], [-4.323, 0.364, 27.408], [-8.97, 2.858, 27.432], [-5.828, 2.863, 28.328], [-1.177, 0.366, 28.031]]}}, {"contact_face": "(01-12)", "contact_strains_percent": [-0.6, -6.5], "area_angstrom2": 46.3, "formula": "Al54La12N54Rh28", "electron_barrier_eV": 2.89, "hole_barrier_eV": 2.72, "interface_energy_J_per_m2": 1.68, "k_mesh": [6, 4, 1], "largest_force_eV_per_angstrom": 0.117, "relaxation_settled": true, "thickest_mixed_layer_angstrom": 0.0, "contact_atoms": 40, "contact_atoms_over_3.6_angstrom_from_the_semiconductors": 28, "structure_from_the_learned_potential": {"lattice_angstrom": [[0.0, 4.974, 0.0], [-9.318, 0.0, 0.0], [-0.984, -0.065, 40.486]], "species": ["Rh", "Rh", "Rh", "Rh", "Rh", "Rh", "Rh", "La", "Rh", "La", "La", "Al", "N", "Al", "Al", "N", "N", "N", "N", "Al", "N", "Al", "Al", "Al", "Al", "Al", "N", "N", "N", "N", "N", "N", "Al", "Al", "Al", "Al", "N", "Al", "N", "Al", "N", "Al", "N", "Al", "N", "Al", "N", "Al", "N", "Al", "N", "Al", "N", "Al", "N", "Al", "N", "Al", "N", "Al", "N", "Al", "N", "Al", "N", "Al", "N", "Al", "N", "Al", "N", "Al", "N", "Al", "N", "Al", "N", "Al", "N", "Al", "N", "Al", "N", "Al", "N", "Al", "N", "Al", "N", "Al", "N", "Al", "N", "Al", "N", "Al", "Al", "Al", "N", "N", "N", "N", "N", "N", "Al", "Al", "Al", "Al", "Al", "N", "Al", "N", "N", "N", "N", "Al", "N", "Al", "Al", "La", "La", "Rh", "La", "Rh", "Rh", "Rh", "Rh", "Rh", "Rh", "Rh", "La", "Rh", "La", "Rh", "Rh", "La", "Rh", "Rh", "Rh", "Rh", "Rh", "Rh", "La", "Rh", "La", "Rh", "Rh", "La"], "cartesian_positions_angstrom": [[-5.458, 1.662, -16.366], [-3.271, 3.126, -16.329], [-5.592, 4.189, -16.222], [-1.604, 1.416, -15.441], [-1.177, 3.956, -15.054], [-6.247, 0.43, -13.975], [-3.494, 0.071, -14.101], [-7.662, 2.994, -13.865], [-8.872, 0.409, -13.631], [-4.541, 2.619, -13.42], [-1.456, 2.289, -12.941], [-6.232, 4.97, -11.361], [-6.201, 3.066, -11.32], [-3.16, 4.927, -11.317], [-9.263, 4.92, -11.18], [-3.101, 3.043, -11.168], [-0.02, 3.059, -11.122], [-4.683, 0.592, -10.389], [-1.57, 0.602, -10.396], [-7.731, 2.477, -10.345], [-7.728, 0.586, -10.33], [-4.693, 2.488, -10.299], [-1.569, 2.504, -10.154], [-4.671, 4.981, -8.552], [-7.746, 4.972, -8.527], [-1.562, 4.992, -8.518], [-7.751, 3.073, -8.535], [-4.669, 3.081, -8.523], [-1.559, 3.101, -8.438], [-9.316, 0.598, -7.647], [-3.118, 0.604, -7.646], [-6.205, 0.596, -7.63], [-6.216, 2.493, -7.614], [-9.292, 2.498, -7.604], [-3.131, 2.5, -7.592], [-6.21, 0.011, -5.826], [-6.212, 3.086, -5.831], [-3.109, 0.016, -5.827], [-3.111, 3.091, -5.821], [0.001, 0.014, -5.828], [0.005, 3.089, -5.827], [-7.765, 2.501, -4.931], [-7.765, 0.602, -4.931], [-4.659, 2.501, -4.931], [-4.659, 0.602, -4.931], [-1.553, 2.501, -4.931], [-1.553, 0.602, -4.931], [-4.659, 0.014, -3.138], [-4.659, 3.089, -3.138], [-1.553, 0.014, -3.138], [-1.553, 3.089, -3.138], [-7.765, 0.014, -3.138], [-7.765, 3.089, -3.138], [-6.212, 2.501, -2.242], [-6.212, 0.602, -2.242], [-3.106, 2.501, -2.242], [-3.106, 0.602, -2.242], [0.0, 2.501, -2.242], [0.0, 0.602, -2.242], [-3.106, 0.014, -0.448], [-3.106, 3.089, -0.448], [0.0, 0.014, -0.448], [0.0, 3.089, -0.448], [-6.212, 0.014, -0.448], [-6.212, 3.089, -0.448], [-4.659, 2.501, 0.448], [-4.659, 0.602, 0.448], [-1.553, 2.501, 0.448], [-1.553, 0.602, 0.448], [-7.765, 2.501, 0.448], [-7.765, 0.602, 0.448], [-1.553, 0.014, 2.242], [-1.553, 3.089, 2.242], [-7.765, 0.014, 2.242], [-7.765, 3.089, 2.242], [-4.659, 0.014, 2.242], [-4.659, 3.089, 2.242], [-3.106, 2.501, 3.138], [-3.106, 0.602, 3.138], [0.0, 2.501, 3.138], [0.0, 0.602, 3.138], [-6.212, 2.501, 3.138], [-6.212, 0.602, 3.138], [0.0, 0.014, 4.931], [0.0, 3.089, 4.931], [-6.212, 0.014, 4.931], [-6.212, 3.089, 4.931], [-3.106, 0.014, 4.931], [-3.106, 3.089, 4.931], [-1.55, 2.503, 5.828], [-1.548, 0.605, 5.824], [-7.767, 2.499, 5.825], [-7.765, 0.601, 5.831], [-4.659, 2.501, 5.826], [-4.663, 0.603, 5.826], [-1.528, 4.989, 7.595], [-4.681, 4.986, 7.601], [-7.763, 4.982, 7.612], [-7.773, 3.085, 7.631], [-4.659, 3.087, 7.645], [-1.541, 3.091, 7.649], [-3.101, 0.615, 8.447], [-6.223, 0.59, 8.526], [-9.308, 0.597, 8.527], [-3.098, 2.507, 8.519], [-6.229, 2.487, 8.521], [-9.305, 2.497, 8.553], [-3.093, 4.992, 10.166], [-9.281, 4.979, 10.304], [-6.248, 3.075, 10.321], [-6.24, 4.965, 10.326], [-3.09, 3.09, 10.4], [-9.298, 3.08, 10.397], [-4.645, 0.572, 11.134], [-1.556, 0.559, 11.175], [-4.717, 2.44, 11.185], [-7.765, 0.584, 11.306], [-1.503, 2.436, 11.31], [-7.742, 2.491, 11.362], [-3.189, 4.784, 12.965], [-0.124, 0.094, 13.446], [-5.164, 2.904, 13.623], [-6.333, 0.491, 13.715], [-7.793, 2.89, 13.976], [-1.228, 2.503, 14.25], [-3.622, 1.441, 15.079], [-3.19, 3.873, 15.446], [-8.476, 1.588, 16.174], [-1.531, 0.618, 16.341], [-8.742, 4.041, 16.392], [-5.702, 2.924, 16.704], [-4.055, 0.428, 17.423], [-2.117, 2.923, 17.988], [-6.818, 0.376, 17.871], [-0.19, 0.406, 18.589], [-8.04, 2.852, 19.158], [-5.031, 4.129, 19.541], [-5.075, 1.655, 19.552], [-2.7, 0.418, 19.692], [-3.111, 2.888, 20.809], [-0.755, 4.14, 20.933], [-0.767, 1.644, 20.954], [-7.101, 0.377, 21.321], [-5.625, 2.902, 21.904], [-3.715, 0.426, 22.521], [-8.306, 2.878, 22.632], [-1.755, 2.908, 23.068], [-0.128, 0.422, 23.761]]}, "structure_relaxed_in_r2scan": {"lattice_angstrom": [[0.0, 4.974, 0.0], [-9.318, 0.0, 0.0], [-0.944, -0.047, 40.616]], "species": ["Rh", "Rh", "Rh", "Rh", "Rh", "Rh", "Rh", "La", "Rh", "La", "La", "Al", "N", "Al", "Al", "N", "N", "N", "N", "Al", "N", "Al", "Al", "Al", "Al", "Al", "N", "N", "N", "N", "N", "N", "Al", "Al", "Al", "Al", "N", "Al", "N", "Al", "N", "Al", "N", "Al", "N", "Al", "N", "Al", "N", "Al", "N", "Al", "N", "Al", "N", "Al", "N", "Al", "N", "Al", "N", "Al", "N", "Al", "N", "Al", "N", "Al", "N", "Al", "N", "Al", "N", "Al", "N", "Al", "N", "Al", "N", "Al", "N", "Al", "N", "Al", "N", "Al", "N", "Al", "N", "Al", "N", "Al", "N", "Al", "N", "Al", "Al", "Al", "N", "N", "N", "N", "N", "N", "Al", "Al", "Al", "Al", "Al", "N", "Al", "N", "N", "N", "N", "Al", "N", "Al", "Al", "La", "La", "Rh", "La", "Rh", "Rh", "Rh", "Rh", "Rh", "Rh", "Rh", "La", "Rh", "La", "Rh", "Rh", "La", "Rh", "Rh", "Rh", "Rh", "Rh", "Rh", "La", "Rh", "La", "Rh", "Rh", "La"], "cartesian_positions_angstrom": [[-5.507, 1.671, -16.401], [-3.22, 3.061, -16.389], [-5.509, 4.207, -16.362], [-1.495, 1.447, -15.442], [-1.125, 3.986, -15.179], [-6.155, 0.386, -14.039], [-3.373, 0.055, -14.027], [-7.679, 2.95, -13.855], [-8.804, 0.416, -13.648], [-4.554, 2.698, -13.472], [-1.476, 2.389, -12.949], [-6.232, 4.982, -11.358], [-6.202, 3.082, -11.307], [-3.145, 4.942, -11.317], [-9.256, 4.947, -11.193], [-3.1, 3.056, -11.143], [-0.017, 3.083, -11.11], [-4.68, 0.596, -10.382], [-1.56, 0.614, -10.382], [-7.729, 2.496, -10.347], [-7.723, 0.602, -10.317], [-4.69, 2.494, -10.312], [-1.568, 2.509, -10.16], [-4.671, 4.984, -8.565], [-7.745, 4.98, -8.532], [-1.558, 4.997, -8.534], [-7.75, 3.083, -8.525], [-4.671, 3.086, -8.52], [-1.557, 3.107, -8.434], [-9.314, 0.604, -7.642], [-3.116, 0.606, -7.647], [-6.202, 0.601, -7.628], [-6.214, 2.498, -7.618], [-9.291, 2.504, -7.609], [-3.131, 2.504, -7.601], [-6.209, 0.014, -5.833], [-6.212, 3.088, -5.826], [-3.109, 0.017, -5.837], [-3.111, 3.092, -5.82], [0.001, 0.016, -5.835], [0.004, 3.091, -5.822], [-7.765, 2.501, -4.931], [-7.765, 0.602, -4.931], [-4.659, 2.501, -4.931], [-4.659, 0.602, -4.931], [-1.553, 2.501, -4.931], [-1.553, 0.602, -4.931], [-4.659, 0.014, -3.138], [-4.659, 3.089, -3.138], [-1.553, 0.014, -3.138], [-1.553, 3.089, -3.138], [-7.765, 0.014, -3.138], [-7.765, 3.089, -3.138], [-6.212, 2.501, -2.242], [-6.212, 0.602, -2.242], [-3.106, 2.501, -2.242], [-3.106, 0.602, -2.242], [0.0, 2.501, -2.242], [0.0, 0.602, -2.242], [-3.106, 0.014, -0.448], [-3.106, 3.089, -0.448], [0.0, 0.014, -0.448], [0.0, 3.089, -0.448], [-6.212, 0.014, -0.448], [-6.212, 3.089, -0.448], [-4.659, 2.501, 0.448], [-4.659, 0.602, 0.448], [-1.553, 2.501, 0.448], [-1.553, 0.602, 0.448], [-7.765, 2.501, 0.448], [-7.765, 0.602, 0.448], [-1.553, 0.014, 2.242], [-1.553, 3.089, 2.242], [-7.765, 0.014, 2.242], [-7.765, 3.089, 2.242], [-4.659, 0.014, 2.242], [-4.659, 3.089, 2.242], [-3.106, 2.501, 3.138], [-3.106, 0.602, 3.138], [0.0, 2.501, 3.138], [0.0, 0.602, 3.138], [-6.212, 2.501, 3.138], [-6.212, 0.602, 3.138], [0.0, 0.014, 4.931], [0.0, 3.089, 4.931], [-6.212, 0.014, 4.931], [-6.212, 3.089, 4.931], [-3.106, 0.014, 4.931], [-3.106, 3.089, 4.931], [-1.55, 2.504, 5.837], [-1.548, 0.605, 5.82], [-7.768, 2.5, 5.832], [-7.765, 0.601, 5.826], [-4.659, 2.502, 5.834], [-4.663, 0.604, 5.822], [-1.527, 4.991, 7.602], [-4.683, 4.99, 7.609], [-7.764, 4.984, 7.618], [-7.776, 3.087, 7.627], [-4.66, 3.09, 7.64], [-1.542, 3.093, 7.647], [-3.1, 0.619, 8.438], [-6.226, 0.597, 8.521], [-9.306, 0.599, 8.522], [-3.1, 2.51, 8.534], [-6.231, 2.493, 8.526], [-9.307, 2.498, 8.568], [-3.089, 4.995, 10.165], [-9.285, 4.98, 10.313], [-6.254, 3.089, 10.308], [-6.245, 4.982, 10.34], [-3.098, 3.101, 10.383], [-9.3, 3.082, 10.389], [-4.64, 0.596, 11.109], [-1.556, 0.571, 11.151], [-4.72, 2.46, 11.186], [-7.771, 0.594, 11.301], [-1.518, 2.459, 11.328], [-7.74, 2.495, 11.356], [-3.185, 4.888, 12.961], [-0.12, 0.214, 13.463], [-5.256, 2.905, 13.61], [-6.326, 0.431, 13.825], [-7.884, 2.848, 14.024], [-1.367, 2.549, 14.093], [-3.662, 1.493, 15.171], [-3.396, 3.922, 15.432], [-8.636, 1.667, 16.323], [-1.606, 0.506, 16.354], [-8.652, 4.103, 16.375], [-5.727, 2.884, 16.766], [-4.072, 0.396, 17.534], [-2.11, 2.876, 17.93], [-6.849, 0.406, 17.931], [-0.251, 0.415, 18.605], [-8.023, 2.9, 19.234], [-5.078, 4.127, 19.604], [-5.076, 1.648, 19.621], [-2.7, 0.407, 19.814], [-3.091, 2.893, 20.772], [-0.72, 4.135, 20.976], [-0.719, 1.641, 20.99], [-7.093, 0.416, 21.351], [-5.542, 2.901, 21.991], [-3.68, 0.396, 22.651], [-8.254, 2.899, 22.654], [-1.719, 2.876, 23.062], [-0.074, 0.403, 23.835]]}}], "notes_on_the_results": {"notes": ["the search could add or remove atoms at the chemical potentials given, as if from a reservoir, and the interface energy includes what that gained; had the two crystals been their only source, with pure elements left over, the same cells would give 2.13 J/m², or less if those elements reacted in turn"]}, "run_times": ["structure search with the learned potential PET-MAD, 2 runs (148 to 161 atoms): 444 to 525 s each on 16 vCPUs (Intel Xeon).", "r²SCAN relaxation in our DFT code, 2 runs (148 to 161 atoms): 260 to 512 s each on 16 vCPUs (AMD EPYC, Intel Xeon).", "r²SCAN single point in our DFT code (161 atoms): 2,606 s on 16 vCPUs (AMD EPYC).", "r²SCAN single point in our DFT code (148 atoms): 174 s on 16 vCPUs (AMD EPYC)."]}